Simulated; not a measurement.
{"formula": "MnFeAs", "space_group": "P4/nmm", "property": "magnetocrystalline anisotropy and orbital moments", "method": {"name": "r²SCAN with spin–orbit coupling, in the projected form, by second variation, summed by tetrahedra, without the spins' canting", "program": "dft", "known_error": "On 20 ferromagnetic metals in our tests, given their measured structures and orders, it had the measured easy direction for 16 and the anisotropy constant within a factor of two for 10, but another order can reverse its sign. r²SCAN has no unique form for spins that can tilt. On 60 random magnets with small cells, in the DFT code but with smearing, older PAW data and coarser k-meshes, the spin–orbit part in its multicollinear form, which we trust less, differed from the projected form's by a median of 21%, and had the other sign for 6."}, "notes": ["In the calculated order, spins are parallel out to 2.61 Å, and opposed in half of the Fe–Mn pairs at 2.88 Å and in all of the Mn–Mn pairs at 3.30 Å. The real crystal's pattern can be another.", "The anisotropy is for 0 K, and includes the dipolar energy. We haven't tested the orbital moments against measurements.", "The remaining notes are on the crystal's structure and ground state.", "r²SCAN puts the magnetic metals Cr, Fe and Co too low in energy beside many of their compounds, so one that has been made can seem unstable, most of all where that element is among its competing phases.", "A non-collinear magnetic order, of which none was calculated, may be lower.", "In square sheets of Fe in tetrahedra, r²SCAN gives moments that are too large, and often a gap. Real crystals with such sheets are mostly metals, with smaller moments or, as in FeSe and LiFeAs, no magnetic order.", "r²SCAN can give a metal moments that are too large, or that the real one lacks, and can choose the wrong order.", "r²SCAN's large moments on Mn made several metals' volumes over 5% too large in our tests."], "caution": "The crystal's structure or ground state is in some doubt; see the notes after the results.", "structure": {"origin_choice": 2, "cell": {"a": 3.693, "c": 6.436}, "sites": [["Mn", "2c", 0.25, 0.25, 0.3436], ["Fe", "2a", 0.75, 0.25, 0], ["As", "2c", 0.25, 0.25, 0.7325]], "relaxed_in": "r²SCAN", "starting_structure": "a calculated one from the Materials Project"}, "values": {"anisotropy_constant_MJ_per_m3": -1.05, "anisotropy_energy_meV_per_magnetic_atom": -0.14, "easy_plane_at_right_angles_to": "c", "direction_is_clear_of_the_k_point_error": true, "field_that_turns_it_out_of_the_plane_T": 3.6, "spin_magnetisation_T": 0.74, "orbital_moments_μB": {"spins along c": {"Mn": 0.02, "Fe": 0.06}, "spins along a": {"Mn": 0.022, "Fe": 0.059}}}, "ground_state": {"method": "r²SCAN", "program": "dft", "energy_above_hull_meV_per_atom": 4, "magnetic_order": "ferrimagnetic", "kind_of_order_is_decided_in_this_method": false}, "notes_on_the_results": {"notes": ["Spin–orbit coupling is added to the collinear state by second variation. In r²SCAN the spin moments within atomic spheres are Mn 3.86 and −3.79; Fe 2.78 μB. The magnetic atoms are taken to be those of Mn and Fe.", "The spins lie in the plane at right angles to c. Along c they cost 0.144 meV per magnetic atom more, so K = −1.05 MJ/m³, to within about 0.04 from the k-points and how they are summed.", "In meV per magnetic atom, the energy along a less that along c is made of −0.063 from spin–orbit coupling in second variation with smearing, +0.001 from removing the smearing and −0.082 from the dipolar fields between the atoms (without a sample's shape). Half the change in each element's spin–orbit energy is Mn −0.053, Fe +0.016, As −0.026. That splits what two elements cause together equally between them, and would add up to the first part if second order were exact.", "Orbital moments are means over a site's atoms, projected on orthogonalised (Löwdin) atomic orbitals, in second variation, and positive where parallel to the atom's spin.", "As a magnet it has no easy axis, and so no magnetic hardness.", "The dipolar part is summed over the spin density of the run without spin–orbit coupling. It leaves out each atom's field on itself, taking an atom to be all the points that lie nearest to it.", "In its projected form, r²SCAN sees the spin density only along the direction that is being tested, so a tilt of the spins away from that direction has no exchange field. Symmetry lets the spins cant when they lie along some of these directions. The projected form leaves out the energy of that canting, which can exceed the whole anisotropy, and reverse its sign.", "The finest k-mesh has 3,456 points. The directions' energies are summed on it by tetrahedra, which have no smearing but converge more slowly with the k-mesh. The density, the spin and orbital moments and the elements' shares have a Gaussian smearing of 0.1 eV. The PAW data and the cutoff, of 561 eV, are the defaults of the DFT code.", "The remaining notes are on the crystal's structure and ground state.", "The magnetic order is undecided, since the lowest states are too close to rank with confidence.", "In its magnetic order, a distortion shifts atoms by up to 0.02 Å, which is averaged out in the structure that is given."]}, "run_times": {"this_property": ["r²SCAN single point (6 atoms, 432 k-points, spin-polarised): 19 s on 4 vCPUs (Intel Xeon).", "NumPy and SciPy, dipolar sum over the spin density: 2 s on 4 vCPUs (Intel Xeon).", "r²SCAN single point with force-theorem magnetic anisotropy, continued from the converged state (6 atoms, 432 k-points, 3,456-point k-mesh for the non-self-consistent bands, spin-polarised): 2.6 min on 4 vCPUs (Intel Xeon).", "Together these used 12 vCPU-minutes."]}}